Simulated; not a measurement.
{"formula": "NiPd2Sn8", "space_group": "P-1", "property": "Bader charges", "method": {"name": "r²SCAN, with Bader's analysis of the density", "program": "our DFT code", "known_error": "In our tests on over 100 crystals, our DFT code's and VASP's mean charges of an element differed by 0.01 e in the median, and by about 0.3 e at most, in perchlorates, where our DFT code's match a calculation with all the electrons."}, "notes": ["Sites are numbered by element in the order of the structure's list, and are given only where an element's atoms differ by 0.05 e or more.", "A Bader charge is not an oxidation state: in a salt it's usually smaller, and in an alloy it also counts how the atoms share the space.", "Our own script averages the atoms' charges, and gives any maximum of the density on a bond between two like atoms of a non-metal or metalloid to those atoms.", "Electrons between the atoms, as in an electride, count as an atom's unless the density has a maximum there.", "The values leave out spin–orbit coupling.", "The remaining notes are on the crystal's structure and ground state.", "r²SCAN puts grey tin, the reference for Sn, about 0.1 eV per atom too far below white tin, the metal (against the real difference in Mehl et al., arXiv:2010.07168). So a metal's formation energy can be about 0.1 eV too high for each Sn atom, as our fit to measured intermetallics also finds, with a wide scatter. That changes its energy above the hull only where elemental Sn is a competing phase."], "structure": {"cell": {"a": 5.234, "b": 6.6, "c": 8.255, "alpha": 72.54, "beta": 89.55, "gamma": 74.45}, "sites": [["Ni", "1a", 0, 0, 0], ["Pd", "2i", 0.1819, 0.4144, 0.3928], ["Sn", "2i", 0.1783, 0.128, 0.2218], ["Sn", "2i", 0.236, 0.1956, 0.7548], ["Sn", "2i", 0.2795, 0.7212, 0.5429], ["Sn", "2i", 0.362, 0.6331, 0.1027]], "relaxed_in": "r²SCAN", "starting_structure": "a calculated one from the Alexandria database"}, "values": {"mean_charges_e": {"Ni": -0.56, "Pd": -0.74, "Sn": 0.26}, "charges_of_unlike_sites_e": {"Sn1": 0.21, "Sn2": 0.27, "Sn3": 0.32, "Sn4": 0.21}, "mean_basin_volumes_Å3": {"Ni": 15.6, "Pd": 20.4, "Sn": 25.6}}, "ground_state": {"method": "r²SCAN", "program": "our DFT code", "energy_above_hull_meV_per_atom": 115, "magnetic_order": "none"}, "run_times": {"this_property": ["Our DFT code, r²SCAN single point with Bader charges (11 atoms, 350 k-points): 16 s on 16 vCPUs (AMD EPYC)."]}}